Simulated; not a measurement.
{"step": "HCl* → Cl* + H*", "covered_by": "Cl*, 8 in the cell, or 8.2 a nm²", "face": "CsCl-type RuSi(110)", "about": "Part of a network of reactions for the thermal atomic layer deposition of RuSi on itself. The slab was cut from the crystal at rev-vdW-DF2's lattice (a = 2.931 Å), and is 6.3 Å thick, with its lowest 50% of atoms held and Ru and Si outermost. In rev-vdW-DF2 it had the lowest surface energy of 8 endings of 5 low-index faces that aren't polar, each in its smallest cell, at chemical potentials midway between those of the film's equilibria with its two neighbouring solids. In rev-vdW-DF2's tests of this slab with Cl, CO and an adatom, a finer k-mesh than the energies' moved an energy of adsorption by up to 0.03 eV (1.5%), a wider cell (where the site was the same) by 0.02 eV (1.1%), and more held layers by 0.04 eV (2.2%), where the percentages are of those energies' mean size. The film is taken to be this form of the crystal, though it may grow in another, or be amorphous.", "method": "Plane-wave PAW DFT in our DFT code. rev-vdW-DF2 made the structures and vibrations, from starts that learned potentials proposed, and r²SCAN+rVV10, optB88-vdW and RPBE are single points on those structures. optB88-vdW is close kin to rev-vdW-DF2, so their agreement shows little. RPBE has no dispersion, so it binds large fragments too weakly, to the slab and to each other. A star marks what is adsorbed. Energies are electronic, with no zero-point energy unless they say so. PET-MAD ran with D3 dispersion. The slab is Ru32Si32, with its lowest 32 atoms held, in a cell of 0.97 nm² by 22.5 Å, with a dipole correction. Its k-mesh is 2×2 shifted for structures and 3×3 for energies, which are extrapolated from a Gaussian smearing of 0.2 eV. Each energy had a search for lower electronic states. rev-vdW-DF2's also tested for a magnet, and the other methods have spin only where it found one. In a bond or a structure the slab's atoms are marked (s) and the layer's (l), and z is from the slab's highest atom under the layer alone. Atoms count as bonded within 1.22 times the sum of their covalent radii plus 0.1 Å, and hollows of different stacking aren't told apart. Wavenumbers are with the slab held still, so by the reduced mass the stretch of a bond to one of its atoms is too low, by up to about half where that atom is much the lighter. The layer is held still too, so the stretch of a heavy atom's bond to one of its light atoms can be several times too low. The layer's copies are spectators, and whatever the equation names is added to them. Every structure has that same count, which stay whole on the slab but are arranged anew, and its energy is taken against the layer alone, as its own search arranged it, which needn't be the lowest way. What is added can squeeze the spectators into the rest of a small cell, which can cost more than on a wide face at this coverage. Only a metal atom that is added, bare or in a complex, may bond to spectators, and not if one of its ligands is their like. Any other bond to one counts as another species, and so as another step. Whether such a layer would form, or last at a process's temperature, isn't tested here. Each reactant and product is at its lowest found, in a cell of its own with the whole layer.", "the_layer_alone_in_rev-vdW-DF2": {"copies_by_their_bonds": {"Cl to 1 Ru": 2, "Cl to 2 Ru and 1 Si": 2, "Cl to 1 Ru and 1 Si": 2, "Cl to 1 Si": 2}}, "search": "The learned potential PET-MAD began 18 scans and 40 guesses with the bonds half made, tried tops in 96 further arrangements of the spectators, and refined the lowest. DFT tried 3 of its lowest paths, and a lower one may exist. Moves between sites, of the spectators too, are taken to be faster than the step.", "known_errors": ["Against 15 barriers of small molecules on Ru, Rh, Ir and NiAl, derived from measurements (three are those of functionals that match molecular beams, one of them RPBE), the mean absolute error was 0.41 eV (46% of the mean size) in rev-vdW-DF2, 0.50 (55%) in r²SCAN+rVV10, 0.35 (39%) in optB88-vdW and 0.16 (18%) in RPBE. On average rev-vdW-DF2 put the 7 from the gas 0.56 eV (77%) too low, the 5 splittings on the surface 0.29 eV (31%) too low and the 3 recombinations 0.28 eV (22%) too high. In rev-vdW-DF2, 29 differences between them of over 0.2 eV (0.87 on average) were 58% off, and 86% had the right sign. So rev-vdW-DF2 missed our pass mark (0.2 eV and 25%, with differences under 50% off and 85% right in sign). RPBE met it. Trends between faces are barely tested. No measured case had a halogen, a precursor or a large ligand, or was on Mo or a silicide.", "That check is of clean faces. Among spectators only two values were checked, water's binding among O on Ru and CO's barrier to burning among O on Rh (with 0.44 of a layer, against the measured 0.5), and the mean absolute error was 0.18 eV (20% of the mean size) in rev-vdW-DF2, 0.33 (37%) in r²SCAN+rVV10, 0.18 (21%) in optB88-vdW and 0.27 (30%) in RPBE. These are too few for a pass.", "A lower arrangement may exist. A fragment that is no step's reactant has seldom had such a start.", "Of 161 random states and tops on covered faces, a search twice as long from another seed found one lower by over 0.1 eV for 29 (18%), by 1.12 eV at most, and only a higher one for 25. It found one for 1 of the 2 that had none.", "In 14 random cases with no spin in the narrower cells, VASP's r²SCAN+rVV10 gave the saddles' heights over their two ends within 0.008 eV of this program's on average (1.0% of their mean size), and 0.04 eV at worst."], "outcome": "The top is a saddle that was converged on DFT's forces, with a negative curvature along its mode. DFT relaxations from its two sides gave the structures before and after it. Those could stop at 0.05 eV/Å, so either may be a shelf and no true minimum.", "top_above_the_reactants_eV": {"covered": {"rev-vdW-DF2": 0.6, "r²SCAN+rVV10": 0.67, "optB88-vdW": 0.59, "RPBE": 1.17, "range": "0.58 eV, 77% of their mean size (0.08 eV without RPBE)"}, "clean": {"rev-vdW-DF2": 0.06, "r²SCAN+rVV10": 0.13, "optB88-vdW": 0.08, "RPBE": 0.15}}, "top_above_the_free_molecule_eV": {"covered": {"r²SCAN+rVV10": 0.45, "optB88-vdW": 0.28, "RPBE": 1.17, "signs": "agree"}, "clean": {"rev-vdW-DF2": -0.19, "r²SCAN+rVV10": -0.2, "optB88-vdW": -0.17, "RPBE": 0.33}}, "top_above_the_products_eV": {"covered": {"rev-vdW-DF2": 0.34, "r²SCAN+rVV10": 0.5, "optB88-vdW": 0.19, "RPBE": 0.21, "range": "0.31 eV, 100% of their mean size (0.31 eV without RPBE)"}, "clean": {"rev-vdW-DF2": 0.8, "r²SCAN+rVV10": 0.88, "optB88-vdW": 0.8, "RPBE": 0.74}}, "reaction_energy_eV": {"covered": {"rev-vdW-DF2": 0.27, "r²SCAN+rVV10": 0.17, "optB88-vdW": 0.39, "RPBE": 0.97, "range": "0.80 eV, 178% of their mean size (0.22 eV without RPBE)", "signs": "agree"}, "clean": {"rev-vdW-DF2": -0.74, "r²SCAN+rVV10": -0.75, "optB88-vdW": -0.72, "RPBE": -0.59}}, "rise_of_the_top_from_the_clean_face_eV": {"r²SCAN+rVV10": 0.65, "optB88-vdW": 0.44, "RPBE": 0.84, "signs": "agree"}, "rates": {"about": "By transition-state theory, at kT/h over the highest in free energy of the top and the two sides, with no tunnelling, diffusion or count of equivalent paths. Where two fragments meet, a constant is per site, and is to be multiplied by both coverages. The adsorbate's atoms vibrate harmonically on a rigid slab, with imaginary modes and those under 50 cm⁻¹ raised to that, which understates the entropy of what is loosely bound. They leave out the layer's own vibrations and the entropy of its arrangements.", "°C": [200, 300, 400], "forward": {"rev-vdW-DF2_zero_point_change_to_the_top_eV": -0.09, "rev-vdW-DF2_prefactor_over_the_top_at_300_°C_per_s": "2.5e+11", "log10_rate_constant_per_s": {"rev-vdW-DF2": [6.0, 6.9, 7.6], "r²SCAN+rVV10": [5.2, 6.3, 7.1], "optB88-vdW": [6.1, 7.0, 7.7], "RPBE": [-0.1, 1.9, 3.3], "range": [6.2, 5.1, 4.4], "range_without_RPBE": [0.9, 0.7, 0.6]}}, "backward": {"rev-vdW-DF2_zero_point_change_to_the_top_eV": -0.1, "rev-vdW-DF2_prefactor_over_the_top_at_300_°C_per_s": "9.8e+12", "log10_rate_constant_per_s": {"rev-vdW-DF2": [10.4, 10.9, 11.3], "r²SCAN+rVV10": [8.6, 9.5, 10.0], "optB88-vdW": [11.9, 12.2, 12.3], "RPBE": [11.8, 12.0, 12.2], "range": [3.3, 2.7, 2.3], "range_without_RPBE": [3.3, 2.7, 2.3]}}, "from_the_gas": {"about": "Of an ideal gas that is trapped at every collision, and then either leaves or takes this step, on 15 sites a nm². It assumes a free way to where the path begins, which may be a ready hole in the layer, so the real chance may be orders of magnitude lower.", "collisions_per_site_and_s_at_10_Pa": [13000.0, 12000.0, 11000.0], "log10_chance_per_collision_if_the_way_in_is_free": {"rev-vdW-DF2": [-6.1, -5.5, -5.0], "r²SCAN+rVV10": [-7.0, -6.2, -5.6], "optB88-vdW": [-5.1, -4.7, -4.3], "RPBE": [-14.6, -12.5, -11.0], "range": [9.5, 7.8, 6.7], "range_without_RPBE": [1.9, 1.5, 1.3]}}}, "in_rev-vdW-DF2": {"apart": {"HCl*": "it lies clear of the slab", "Cl*": "Cl to 1 Ru and 1 Si", "H*": "H to 1 Ru and 1 Si"}, "along_the_path": {"before": {"eV_against_the_top_on_the_structures_mesh": -0.63, "parting_Cl1–H2_Å": 1.37, "bonded": "Cl to 1 Ru"}, "top": {"eV_against_the_top_on_the_structures_mesh": 0.0, "parting_Cl1–H2_Å": 1.59, "bonded": "Cl to 1 Ru; H to 1 Ru"}, "after": {"eV_against_the_top_on_the_structures_mesh": -0.17, "parting_Cl1–H2_Å": 2.19, "bonded": "Cl to 1 Ru; H to 1 Ru"}}, "at_the_top": {"bonds_to_the_slab_Å": {"Cl1–Ru(s)": [2.47], "H2–Ru(s)": [1.98]}, "own_bonds_Å": {"Cl1–H2": 1.59}, "bader_charge_e": -0.18, "bader_charges_e": {"Cl1": -0.34, "H2": 0.15}, "work_function_eV": {"the_layer_alone": 6.13, "with_it": 6.02}, "wavenumbers_cm-1": "747i 146 154 239 638 773", "to_the_nearest_spectators_Å": ["H2–Cl(l) 2.80", "Cl1–Cl(l) 3.24", "Cl1–Cl(l) 3.24"], "structure_Å": "Cl1 0.00 0.00 1.80; H2 0.94 0.86 0.84; Ru(s) 0.01 -0.50 -0.62; Ru(s) 1.80 1.78 -0.68; Cl(l) 1.81 3.50 1.16; Cl(l) -1.28 2.94 1.34; Cl(l) 3.22 -0.10 2.11"}}, "notes": ["HCl* is bound differently on the clean face (Cl to 1 Ru), so the two faces' values are of unlike states."], "notes_on_the_results": {"doubts": ["HCl*, with the layer, moves an atom of the slab by about 0.81 Å, so it doesn't simply lie on the face as that was cut.", "Cl*, with the layer, moves an atom of the slab by about 0.76 Å, so it doesn't simply lie on the face as that was cut.", "H*, with the layer, moves an atom of the slab by about 0.83 Å, so it doesn't simply lie on the face as that was cut.", "The top, with the layer, moves an atom of the slab by about 0.82 Å, so it doesn't simply lie on the face as that was cut."]}, "run_times": ["a search for a fragment's layers with the learned potential PET-MAD (80 atoms): 1,948 s on 16 vCPUs (AMD EPYC).", "anneals by molecular dynamics, and relaxations with a learned potential, and not DFT (72 atoms): 99 s on one shared H100.", "relaxations with a learned potential, and not DFT (72 atoms): 2 s on one shared H100.", "rev-vdW-DF2 relaxation of a slab in our DFT code, 5 runs (72 atoms): 47 to 133 s each on 16 vCPUs (AMD EPYC).", "rev-vdW-DF2 single point on a slab in our DFT code, with a search for lower electronic states, 3 runs (72 to 74 atoms): 23 to 208 s each on 16 vCPUs (AMD EPYC, Intel Xeon).", "a search for a fragment's poses with the learned potential PET-MAD (66 atoms): 103 s on 16 vCPUs (AMD EPYC).", "a search for a step's saddles with the learned potential PET-MAD, 2 runs (66 to 74 atoms): 635 to 1,328 s each on 16 vCPUs (AMD EPYC, Intel Xeon).", "a search for a fragment's poses among spectators with the learned potential PET-MAD (74 atoms): 321 s on 16 vCPUs (Intel Xeon).", "rev-vdW-DF2 search for a saddle and its ends in our DFT code, with the learned potential PET-MAD choosing the steps (74 atoms): 946 s on 16 vCPUs (Intel Xeon).", "r²SCAN+rVV10 single point on a slab in our DFT code, with a search for lower electronic states, 2 runs (72 to 74 atoms): 83 to 116 s each on 16 vCPUs (AMD EPYC).", "optB88-vdW single point on a slab in our DFT code, with a search for lower electronic states, 2 runs (72 to 74 atoms): 32 to 45 s each on 16 vCPUs (AMD EPYC).", "RPBE single point on a slab in our DFT code, with a search for lower electronic states, 2 runs (72 to 74 atoms): 21 to 35 s each on 16 vCPUs (AMD EPYC).", "rev-vdW-DF2 force constants of an adsorbate by finite differences in our DFT code (74 atoms): 122 s on 16 vCPUs (AMD EPYC)."]}